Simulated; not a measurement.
{"property": "core-level binding energies and their shifts (XPS)", "surface": "hydroxylated bixbyite Y₂O₃(111), with 3.1 bridging OH per nm²", "species": "EtSH (ethanethiol), after a reaction on the surface. It is split into C2H5S (bonded to the surface's Y) and H (bonded to the surface's O). Within the adsorbate 1 S–H bond opened.", "structure_from": "r²SCAN+rVV10 in our DFT code relaxed it, after a search with a learned potential. That search was for the whole adsorbate and met this product on the way, so other products may lie lower, and the barrier to it wasn't calculated. In that functional it lies at -2.01 eV from the clean slab and the free adsorbate.", "series": ["Core levels of the products of the adsorption of ethyl compounds, EtX, on hydroxylated bixbyite Y₂O₃(111), with 3.1 bridging OH per nm², changing the head group X", "Core levels of the products of the adsorption of EtSH on hydroxylated crystalline oxides, changing the oxide", "Core levels of the products of the adsorption of EtSH on bixbyite Y₂O₃(111), changing how the surface is ended"], "slab": "The slab was cut from the bulk crystal, with 3 trilayers, of which the lowest is held. Water was split on it, at places that were sought with the learned potential PET-MAD and ranked in r²SCAN+rVV10. Its back has the same ending, which is held too. Here its cell has 18 H, 78 O, 48 Y, 2 C and S in all, on 1.94 nm², which makes 0.52 of the added species per nm².", "definition": "A binding energy is the energy that takes one electron out of that atom's core shell, with the other electrons relaxed and the nuclei held, as in the main line of an X-ray photoelectron spectrum (XPS). It counts from the clean face's vacuum level, with the substrate's own lines held where they are on the clean face, as spectra are aligned in practice. A measured spectrum counts from the sample's Fermi level, and so lies several eV lower, so it's the distances between the lines here, the substrate's included, that compare with one. A shift is this line less the other, so that a positive one is a higher binding energy. Its initial-state part is the change in the depth of the shell's Kohn–Sham level without a hole, and its final-state part is the rest, which is negative where the hole is better screened. Satellites, multiplets and vibrations are left out.", "method": "Plane-wave PAW DFT in VASP 6.6.1, in r²SCAN, HSE06 and PBEsol, all on that one structure, with a cutoff of 450 eV, real-space projectors, Gaussian smearing of 0.05 eV, the Γ point, and the Coulomb kernel cut off across the vacuum. The PAW files are H, O, Y_sv, C and S_GW. Each energy is the difference of two self-consistent total energies, with and without the hole (ΔSCF). The hole is spherical and has no spin, and the rest of the core is frozen. The runs have no spin. The electron leaves the slab. Our own classical correction turns the thin slab, with a hole in every cell, into a thick solid with one hole. It treats the hole as a charge in a layered dielectric (after Komsa and Pasquarello, Phys. Rev. Lett. 110, 095505, 2013), whose permittivity is the slab's own answer to a field in r²SCAN. With a hole the bands' fillings are held, with few or no empty bands, so VASP's warnings of too few bands and of their order are expected. The energy is minimised until a step gains under 3 meV, or for at most 16 steps (twice, if those still gain over 30), in PBEsol from the ground state's orbitals, and then in each other functional from the last one's. That aims at the state which grows out of the ground state, though where the hole pulls an empty level down, electrons can drift into it. Charges are Bader's, from critic2, and count the hole's own. They're only a rough guide to a shift, since a hole makes its atom's basin swell, and the border between two atoms of one element moves easily. So a species' gain of Bader electrons overstates what the hole draws from the slab, most of all where its atom is bonded to the surface. A bond here is a distance within about 0.4 Å of the sum of two covalent radii.", "scale": "The calculation gives only differences, so each functional is made to match one measured line of each element, which no shift depends on: S 2p3/2 at 170.2 eV in H2S gas (as given by Jolly, 1980); C 1s at 290.84 eV in CH4 gas (as given by Wang and Chong, 2025); Y 3d5/2 at 155.8 eV from the Fermi level in yttrium (as given by the X-Ray Data Booklet), with HSE06 made to match r²SCAN on YCp3 gas instead; O 1s at 539.9 eV in H2O gas (as given by Ozaki et al., 2016). ", "known_errors": "Our lab check was on OH, water and small molecules on oxides, half of them on TiO₂. r²SCAN missed 14 measured shifts between two lines of one element in one sample by 0.30 eV on average, or 11% of their mean size (HSE06 by 0.31 eV and PBEsol by 0.29 eV), and by 1.1 at most, and had the right sign in 14 of the 14 of 0.2 eV or more. It missed 4 distances between lines of unlike elements by 0.34 eV on average, or 0.16% (HSE06 by 0.26 eV and PBEsol by 0.53 eV), and by 0.5 at most. That met our own marks. It had no case like this one, with such a species on this sort of substrate, so these values' errors may be larger. A transition metal's own line in a compound is less sure: r²SCAN missed 6 measured shifts of Ti, Cr, Fe and Co between gases by 0.45 eV on average, or 18% (HSE06 by 0.30 eV). The scale of Y is set in a metallic crystal, and carries over to other materials less well. On such scales r²SCAN's binding energies of gases were off from measurements by -0.1 to +0.1 eV for Sn, -1.2 to -0.3 eV for Ti, -1.1 to -0.3 eV for Cr, +0.3 to +0.4 eV for Fe and +0.2 to +0.9 eV for Co (at most 0.3%), and no other element was tested. A distance between such a line and another element's has that error too, and shifts between like compounds should be surer. On the molecules by which we chose the PAW files, r²SCAN's shifts differed on average from those of all-electron PySCF, whose whole core relaxes, by 0.29 eV for S (6%; 6 molecules; 0.05 eV in the final-state part alone), 0.05 eV for C (1%; 10 molecules; 0.03 eV in the final-state part alone), 0.01 eV for Y (1%; 3 molecules; 0.03 eV in the final-state part alone) and 0.03 eV for O (2%; 8 molecules; 0.05 eV in the final-state part alone). In tests on a few insulators and semiconductors, a line moved by 0.03 eV on average and 0.16 at most with the holes twice as far apart, at the same coverage (21 holes, in PBEsol); by 0.03 eV on average and 0.10 at most with a thicker slab (9 holes, in PBEsol); by 0.01 eV on average and 0.08 at most with a finer k-mesh (15 holes, in PBEsol); by 0.03 eV on average and 0.13 at most with a cutoff of 600 eV and exact projectors (9 holes, in r²SCAN). Between our thin slabs of one compound, the distance of the substrate's own lines from each other varies by up to about 0.4 eV (0.7 in SrTiO₃). No shift of a surface species from a free molecule was checked against measurements, and such a one also has the error of the face's vacuum level. The lines are for this coverage, and include the field of the species in the other cells. In three PBEsol tests outside metals, a quarter of the coverage moved a line by 0.14 to 0.37 eV, or 14 to 27% of the species' change to the vacuum level. A line also depends on its structure: bonds 0.02 Å shorter moved one molecule's Hf 4f by 0.22 eV.", "substrate": {"about": "Its own lines are of a hole on one atom near the clean slab's middle, which is only 4 Å under its outermost atoms, moved by their initial-state shifts to the mean of that element's atoms there.", "binding_energy_eV": {"Y 3d5/2": {"r²SCAN": 159.92, "HSE06": 160.01, "PBEsol": 159.85}, "O 1s": {"r²SCAN": 532.89, "HSE06": 532.81, "PBEsol": 533.15}}, "standard_deviation_of_those_atoms'_levels_in_r²SCAN_eV": {"Y": 0.16, "O": 0.09}, "electronic_permittivity_in_the_slab's_middle_in_r²SCAN": 3.9, "change_of_the_vacuum_level_from_the_clean_face's_in_r²SCAN_eV": 0.16}, "lines": [{"line": "S 2p3/2", "atom": "S1", "which_is": "S in C2H5S, bonded to C, and to 2 Y of the surface", "atoms_like_it_with_itself": 1, "bond_lengths_ang": {"C": [1.83], "surface Y": [2.9, 2.92]}, "height_over_the_clean_face's_outermost_heavy_atom_ang": 0.5, "binding_energy_eV": {"r²SCAN": 165.3, "HSE06": 165.31, "PBEsol": 165.44}, "shifts": [{"from": "free EtSH's S bonded to H and C", "eV": {"r²SCAN": -3.87, "HSE06": -3.89, "PBEsol": -3.78}, "initial-state_part_in_r²SCAN_eV": -1.85, "final-state_part_in_r²SCAN_eV": -2.02}], "in_r²SCAN": {"bader_charge_without_and_with_the_hole_e": [-0.74, -0.38], "species'_gain_of_bader_electrons_with_the_hole": 0.23, "correction_for_the_hole's_images_already_included_eV": 1.84}}, {"line": "C 1s", "atom": "C2", "which_is": "C in C2H5S, bonded to 2 H, C and S", "atoms_like_it_with_itself": 1, "bond_lengths_ang": {"H": [1.09, 1.1], "C": [1.52], "S": [1.83]}, "height_over_the_clean_face's_outermost_heavy_atom_ang": 1.8, "binding_energy_eV": {"r²SCAN": 289.3, "HSE06": 289.33, "PBEsol": 289.31}, "shifts": [{"from": "free EtSH's C bonded to 2 H, C and S", "eV": {"r²SCAN": -2.24, "HSE06": -2.23, "PBEsol": -2.27}, "initial-state_part_in_r²SCAN_eV": -0.8, "final-state_part_in_r²SCAN_eV": -1.44}], "in_r²SCAN": {"bader_charge_without_and_with_the_hole_e": [-0.05, -1.07], "species'_gain_of_bader_electrons_with_the_hole": 0.19, "correction_for_the_hole's_images_already_included_eV": 1.93}}, {"line": "C 1s", "atom": "C3", "which_is": "C in C2H5S, bonded to 3 H and C", "atoms_like_it_with_itself": 1, "bond_lengths_ang": {"H": [1.09, 1.09, 1.09], "C": [1.52]}, "height_over_the_clean_face's_outermost_heavy_atom_ang": 2.2, "binding_energy_eV": {"r²SCAN": 289.12, "HSE06": 289.14, "PBEsol": 289.11}, "shifts": [{"from": "free EtSH's C bonded to 3 H and C", "eV": {"r²SCAN": -1.78, "HSE06": -1.77, "PBEsol": -1.81}, "initial-state_part_in_r²SCAN_eV": -0.59, "final-state_part_in_r²SCAN_eV": -1.19}], "in_r²SCAN": {"bader_charge_without_and_with_the_hole_e": [-0.01, -1.1], "species'_gain_of_bader_electrons_with_the_hole": 0.14, "correction_for_the_hole's_images_already_included_eV": 2.01}}, {"line": "Y 3d5/2", "atom": "Y4", "which_is": "surface Y bonded to 6 O, and to S of the species", "atoms_like_it_with_itself": 1, "bond_lengths_ang": {"O": [2.16, 2.29, 2.3, 2.31, 2.49, 2.77], "species S": [2.92]}, "height_over_the_clean_face's_outermost_heavy_atom_ang": -1.5, "binding_energy_eV": {"r²SCAN": 160.55, "HSE06": 160.67, "PBEsol": 160.42}, "shifts": [{"from": "the substrate's own line", "eV": {"r²SCAN": 0.63, "HSE06": 0.65, "PBEsol": 0.56}, "initial-state_part_in_r²SCAN_eV": 0.71, "final-state_part_in_r²SCAN_eV": -0.08}], "in_r²SCAN": {"bader_charge_without_and_with_the_hole_e": [2.21, 2.49], "correction_for_the_hole's_images_already_included_eV": 1.66}}, {"line": "O 1s", "atom": "O5", "which_is": "surface O bonded to H and 3 Y", "atoms_like_it_with_itself": 1, "bond_lengths_ang": {"H": [0.96], "Y": [2.36, 2.43, 2.49]}, "height_over_the_clean_face's_outermost_heavy_atom_ang": -0.6, "binding_energy_eV": {"r²SCAN": 535.73, "HSE06": 535.7, "PBEsol": 535.73}, "shifts": [{"from": "the substrate's own line", "eV": {"r²SCAN": 2.83, "HSE06": 2.89, "PBEsol": 2.59}, "initial-state_part_in_r²SCAN_eV": 1.55, "final-state_part_in_r²SCAN_eV": 1.28}], "in_r²SCAN": {"bader_charge_without_and_with_the_hole_e": [-1.42, -0.93], "correction_for_the_hole's_images_already_included_eV": 1.71}}, {"line": "Y 3d5/2", "atom": "Y6", "which_is": "surface Y bonded to 5 O, and to S of the species", "atoms_like_it_with_itself": 1, "bond_lengths_ang": {"O": [2.25, 2.26, 2.29, 2.31, 2.35], "species S": [2.9]}, "height_over_the_clean_face's_outermost_heavy_atom_ang": -1.5, "binding_energy_eV": {"r²SCAN": 160.23, "HSE06": 160.33, "PBEsol": 160.12}, "shifts": [{"from": "the substrate's own line", "eV": {"r²SCAN": 0.31, "HSE06": 0.32, "PBEsol": 0.27}, "initial-state_part_in_r²SCAN_eV": 0.41, "final-state_part_in_r²SCAN_eV": -0.1}], "in_r²SCAN": {"bader_charge_without_and_with_the_hole_e": [2.19, 2.47], "correction_for_the_hole's_images_already_included_eV": 1.66}}], "agreement_of_the_functionals": {"shifts_whose_sign_they_agree_on": 6, "shifts_whose_sign_they_disagree_on": 0, "their_mean_span": "0.10 eV, or 5% of the shifts' mean size"}, "clean_face's_top_atoms'_binding_energies_in_r²SCAN_eV": ["O bonded to H and 3 Y, 0.0 Å deep: 535.30", "O bonded to H and 3 Y, 0.1 Å deep: 535.96", "Y bonded to 6 O, 1.6 Å deep: 160.32", "O bonded to 3 Y, 0.6 Å deep: 532.53", "Y bonded to 5 O, 1.2 Å deep: 160.03", "O bonded to 4 Y, 1.8 Å deep: 532.79"], "structure": {"about": "In Å, with z along the outward normal. The atoms with lines are numbered, and the rest of the species and the slab's nearest atoms follow.", "cell_ang": [[14.966, 0.0, 0.0], [-7.483, 12.961, 0.0], [0.0, 0.0, 23.0]], "atoms": ["S1 0.00 0.00 0.00", "C2 -1.15 0.68 1.26", "C3 -0.82 2.10 1.67", "Y4 1.64 1.32 -2.02", "O5 3.68 0.22 -1.11", "Y6 -0.66 -1.96 -2.03", "H -1.49 2.45 2.46", "H 0.21 2.16 2.05", "H -0.92 2.79 0.82", "H -1.12 0.02 2.12", "H -2.17 0.63 0.87", "H 3.92 0.14 -0.18", "O -0.17 2.40 -2.48", "H -4.35 0.22 0.50", "O -2.48 -3.11 -1.39", "O -2.35 -0.52 -2.45", "O -0.61 -1.80 -4.32", "O 1.36 -0.91 -2.43", "O 1.56 1.19 -4.32", "O 3.37 2.72 -2.65", "O -0.11 -4.16 -2.66", "Y 5.31 1.61 -2.09", "Y 3.24 -2.05 -1.85", "H 1.47 3.45 0.36", "O -4.51 0.23 -0.45", "O 1.61 3.68 -0.56", "O -2.31 3.81 -1.37", "Y -2.26 1.67 -2.08", "O 6.84 0.35 -1.16", "O 1.78 -3.25 -0.47", "H 1.44 -2.87 0.34", "Y -0.29 4.60 -1.84", "O 5.31 -2.84 -1.33", "O 3.58 -1.65 -4.05", "Y -0.38 -3.98 -4.89"]}, "run_times": ["the ground state of a slab in VASP, in PBEsol and then r²SCAN and then HSE06, with its answer to a field (147 atoms): 4,360 s on 16 vCPUs (Intel Xeon).", "a core hole of a slab in VASP, in PBEsol and then r²SCAN and then HSE06, 6 runs (147 atoms): 2,315 to 4,172 s each on 16 vCPUs (AMD EPYC, Intel Xeon)."]}